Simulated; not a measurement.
{"property": "adsorption energy beyond DFT", "adsorbate": "SiCl4", "adsorbate_name": "silicon tetrachloride", "adsorbate_formula": "Cl4Si", "surface": "α-quartz SiO₂(0001) with 9.7 geminal silanols per nm²", "series": ["Adsorption of the chlorosilanes on α-quartz SiO₂(0001) with 9.7 geminal silanols per nm², changing the number of Cl", "Adsorption of the methylchlorosilanes on α-quartz SiO₂(0001) with 9.7 geminal silanols per nm², changing the number of Cl", "Adsorption of the compounds SiX4 on α-quartz SiO₂(0001) with 9.7 geminal silanols per nm², changing the ligands", "Adsorption of the compounds MCl4 on α-quartz SiO₂(0001) with 9.7 geminal silanols per nm², changing the central atom M", "Adsorption of SiCl4 on hydroxylated SiO₂, changing its form and face", "Adsorption of SiCl4 on α-quartz SiO₂(0001), changing how the surface is ended"], "definition": "The energy of the slab with one adsorbate, less those of the relaxed clean slab and the free adsorbate, so that a negative one means binding. It has no zero-point, thermal or spin–orbit term.", "slab": "The slab was cut from the bulk crystal, with five planes of Si. Its lowest layers are held at the bulk's places, and their cut bonds are capped with OH. Its top was annealed with the learned potential PET-MAD-S 1.6, and r²SCAN+rVV10 then chose among several forms. Its cell has 35 Si, 84 O and 28 H, and one adsorbate on one side, which is 0.70 per nm².", "structures": "A value beyond DFT is from single points on r²SCAN+rVV10's lattice and structures, and not at its own minimum. The structure with the adsorbate is the lowest found in which it stays whole, from poses that learned potentials proposed. No atom of it is within bonding distance of the surface, and it has no ordinary hydrogen bond.", "methods": {"RPA": "Exact exchange and the RPA's correlation on PBEsol's orbitals, with PAW, cutoffs of 570 eV for the orbitals and 200 eV for the response, and the DFT code's own corrections for that cutoff and for the mesh. It takes the whole slab, without spin, in a cell 26 Å high, with the Γ point, and the free adsorbate in a box. rSE adds renormalised single excitations.", "CCSD(T)-corrected": "The slab's value in RPA+rSE, plus CCSD(T)'s less RPA+rSE's on the slab's atoms that lie round the adsorbate, which are cut alike from the clean slab. With H on their 13 cut bonds they make a cluster of 5 separate pieces, H4O3Si, 3 × H4O2Si and H4Si. CCSD(T) is MP2, extrapolated from triple- and quadruple-zeta sets with half of the counterpoise correction, plus its difference from MP2 in the smaller set, with frozen cores, frozen natural orbitals and a tolerance of 1 meV. The sets are correlation-consistent, with diffuse functions on Cl and O. The cluster's RPA is extrapolated like its MP2, and its functionals take the larger set.", "the functionals": "Plane-wave PAW DFT, with a dipole correction and Gaussian smearing of 0.01 eV, extrapolated to none. r²SCAN+rVV10 relaxed the slabs at a cutoff of 570 eV with the Γ point. rev-vdW-DF2, RPBE-D3, HSE06-D3 and ωB97M-V are self-consistent single points on those structures, at 510 eV (570 for ωB97M-V). D3 is the dftd3 library's, with zero damping for RPBE and Becke–Johnson damping for HSE06. The free adsorbate is in a box, at Γ. The DFT code's cutoffs are the middle of a smooth edge, and its single points have its search for lower electronic states. The slab's runs have no spin, and that with the adsorbate was tested for a magnetic state."}, "known_errors": {"beyond DFT": "This sort of face and adsorbate is unchecked against measurements. Against 14 measured energies of small molecules on hydroxylated silica, CCSD(T)-corrected erred by 0.43 eV (79%) on average, nearly all by binding too strongly, which missed our marks; r²SCAN+rVV10 erred by 0.51 eV (95%) in the same cases. All but one set a powder against the best site of one patch of glass, which is a hollow or a strained Si. In tests of convergence alone, a finer mesh or a higher response cutoff moved the RPA by 0.01 eV (1%) on average. A larger cluster moved the corrected value by 0.01 eV (1%). It also keeps the difference between RPA+rSE in plane waves and in Gaussians, which was 0.02 eV (2%) on average and 0.09 eV at most.", "the functionals": "Against 14 measured energies of small molecules on hydroxylated silica, r²SCAN+rVV10 failed our check. It missed them by 0.51 eV on average (95% of their mean), mostly binding too strongly, and changes between like cases by 0.30 eV (326%). The other methods' errors in the energies were 83% in rev-vdW-DF2, 78% in RPBE-D3, 101% in HSE06-D3 and 93% in ωB97M-V. All but one of those cases set a powder against the best site of a small patch of glass, which has deep hollows and strained Si. They leave out additions across a Si–O bond, by a rule made after the first results. On quartz, the one crystal, r²SCAN+rVV10's error was 5%. None of those adsorbates had Cl or Si. In 76 adsorptions of molecules on silicon and, less often, its oxide and nitride, mostly weak ones, the mean differences from our values corrected to CCSD(T) were 8% (0.05 eV) for r²SCAN+rVV10, 10% for rev-vdW-DF2, 12% for ωB97M-V, 15% for RPBE-D3 and 17% for HSE06-D3. In 70 random cases, two searches that were at least as thorough as this one differed by over 0.05 eV in five (by up to 1.2 eV, or about 50%), and in a sixth only one of them found a minimum with the molecule whole. So a lower structure is missed in a few per cent or more. In 25 cases, 1.3 to 2 times the area moved the energy by 0.02 eV on average (1%), and 0.19 at most. In 27 cases on nine crystalline faces, a slab half as thick again moved it by 0.01 eV on average (1%) and 0.08 at most, but on rutile TiO₂(110) the thickness moved it by up to 0.3 eV (12%)."}, "adsorption_energy_eV": {"CCSD(T)-corrected": -0.3, "RPA+rSE": -0.33, "RPA": -0.24, "r²SCAN+rVV10": -0.37, "rev-vdW-DF2": -0.3, "RPBE-D3": -0.31, "HSE06-D3": -0.41, "ωB97M-V": -0.4}, "agreement": "All the methods agree on the sign.", "parts_of_RPA+rSE_eV": {"without_correlation": 0.37, "RPA_correlation": -0.61, "single_excitations": -0.09}, "the_cluster": {"adsorption_energy_on_it_alone_eV": {"r²SCAN+rVV10": -0.26, "ωB97M-V": -0.25, "Hartree–Fock": 0.25, "MP2": -0.23, "RPA": -0.16, "RPA+rSE": -0.24, "CCSD(T)": -0.21}, "the_slab's_CCSD(T)_value_with_r²SCAN+rVV10_in_place_of_RPA+rSE_eV": -0.33, "whole_counterpoise_correction_of_extrapolated_MP2_eV": 0.013, "largest_T1_diagnostic": 0.012, "structure": {"about": "In Å, with z along the outward normal. The cluster's last 13 H are its caps.", "adsorbate": ["Si 0.00 0.00 0.00", "Cl 0.60 1.79 -0.73", "Cl 0.12 0.04 2.02", "Cl -1.92 -0.37 -0.53", "Cl 1.21 -1.47 -0.70"], "cluster": ["O 1.19 -2.71 -4.60", "O 0.27 2.08 -4.61", "Si -0.06 -3.61 -4.12", "Si -0.98 1.17 -4.14", "Si 3.63 -0.42 -4.13", "Si 2.71 4.36 -4.12", "Si -4.65 -2.01 -4.12", "O -1.00 -2.72 -3.13", "O -1.91 2.07 -3.13", "O 2.72 0.50 -3.13", "O 1.78 5.26 -3.11", "H -1.95 -2.92 -3.13", "H -2.86 1.86 -3.12", "H 1.77 0.30 -3.10", "H 0.82 5.06 -3.12", "O -0.25 -0.10 -3.45", "O 4.36 -1.67 -3.40", "O 3.45 3.11 -3.40", "H -0.67 -0.97 -3.27", "H 3.95 -2.54 -3.22", "H 3.05 2.24 -3.22", "H 1.46 -2.22 -5.38", "H 0.54 2.57 -5.39", "H -0.88 -3.95 -5.31", "H 0.62 -4.76 -3.46", "H -1.81 0.85 -5.32", "H 2.79 -0.76 -5.31", "H 4.79 0.40 -4.57", "H 1.88 4.03 -5.30", "H 3.85 5.19 -4.56", "H -5.49 -2.34 -5.30", "H -3.50 -1.18 -4.57", "H -5.49 -1.20 -3.20", "H -3.97 -3.16 -3.47"]}}, "run_times": ["r²SCAN+rVV10 and ωB97M-V on capped clusters or the free adsorbate, in a quadruple-zeta basis, in the DFT code (39 atoms): 9 s on one H100.", "r²SCAN+rVV10 and ωB97M-V on capped clusters or the free adsorbate, in a quadruple-zeta basis, in the DFT code (5 atoms): 4 s on 16 vCPUs (AMD EPYC).", "MP2 on capped clusters or the adsorbate, in triple- and quadruple-zeta bases, in the DFT code (39 atoms): 89 s on one H200.", "MP2 on capped clusters or the adsorbate, in triple- and quadruple-zeta bases, in the DFT code (5 atoms): 5 s on 16 vCPUs (AMD EPYC).", "the RPA on PBEsol's orbitals, for capped clusters or the adsorbate, in triple- and quadruple-zeta bases, in the DFT code (34 atoms): 90 s on one H200.", "the RPA on PBEsol's orbitals, for capped clusters or the adsorbate, in triple- and quadruple-zeta bases, in the DFT code (5 atoms): 8 s on 16 vCPUs (AMD EPYC).", "CCSD(T) on capped clusters or the free adsorbate, in a triple-zeta basis, in the DFT code (39 atoms): 22 s on one H200.", "CCSD(T) on capped clusters or the free adsorbate, in a triple-zeta basis, in the DFT code (5 atoms): 9 s on 16 vCPUs (AMD EPYC).", "the RPA on PBEsol's orbitals, in the DFT code, 2 runs (147 to 152 atoms): 85 to 90 s each on one H200.", "the RPA on PBEsol's orbitals, for the free adsorbate, in the DFT code (5 atoms): 21 s on one H100."]}